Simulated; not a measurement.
{"formula": "Cs8AuI4Cl3", "space_group": "R-3m", "property": "Bader charges", "method": {"name": "r²SCAN+rVV10, with Bader's analysis of the density", "program": "our DFT code", "known_error": "In our tests on over 100 crystals, our DFT code's and VASP's mean charges of an element differed by 0.01 e in the median, and by about 0.3 e at most, in perchlorates, where our DFT code's match a calculation with all the electrons."}, "notes": ["A Bader charge is not an oxidation state: in a salt it's usually smaller, and in an alloy it also counts how the atoms share the space.", "Our own script averages the atoms' charges, and gives any maximum of the density on a bond between two like atoms of a non-metal or metalloid to those atoms.", "The values leave out spin–orbit coupling.", "The remaining notes are on the crystal's structure and ground state.", "In our tests on compounds of Rh, Ir, Pd, Pt or Au with oxygen or a halogen, the gap in r²SCAN+rVV10 was typically 30 to 50% narrower than HSE06's, which may itself be too wide.", "With spin–orbit coupling a gap in r²SCAN+rVV10 is usually too narrow, so it needn't be nearer the real one than the gap without."], "structure": {"cell": {"a": 10.341, "c": 25.322}, "sites": [["Cs", "6c", 0, 0, 0.2601], ["Cs", "18h", 0.1642, 0.8358, 0.5925], ["Au", "3a", 0, 0, 0], ["I", "3b", 0, 0, 0.5], ["I", "9d", 0.5, 0, 0.5], ["Cl", "9e", 0.5, 0, 0]], "relaxed_in": "r²SCAN+rVV10", "starting_structure": "a calculated one from the Alexandria database"}, "values": {"mean_charges_e": {"Cs": 0.82, "Au": -0.78, "I": -0.81, "Cl": -0.86}, "mean_basin_volumes_Å3": {"Cs": 41.1, "Au": 50.4, "I": 62.5, "Cl": 41.1}}, "ground_state": {"method": "r²SCAN+rVV10", "program": "our DFT code", "energy_above_hull_meV_per_atom": 58, "magnetic_order": "none"}, "notes_on_the_results": {"notes": ["The basins leave out 4% of the cell, where the density is under 0.001 electrons per bohr³."]}, "run_times": {"this_property": ["Our DFT code, r²SCAN+rVV10 single point with Bader charges (16 atoms, 4×4×4 k-mesh): 9 s on 16 vCPUs (AMD EPYC)."]}}